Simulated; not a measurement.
{"formula": "Ba6Ru3O14", "space_group": "P3", "property": "surface energy and work function", "of": {"face": "(1 0 -1 0)", "terminations": ["O, with O at 0.72 Å and BaO at 1.04 Å beneath it as cut", "O, with O at 0.59 Å and Ba at 0.93 Å beneath it as cut"]}, "method": {"name": "r²SCAN on a slab", "program": "dft", "known_error": "In our r²SCAN tests on four faces of Fe and Ni, work functions were 0.25 to 1.0 eV too low, and Fe's mean surface energy matched measurement; other magnets' are untested."}, "notes": ["The slab was started in the crystal's magnetic order, and no other was tried at the face.", "The surface stress is rough: in our test on one face of a metal, it went from 0.8 to 1.9 N/m with the mesh and the thickness.", "The moments are sizes, for each element's outermost atoms, however deep those lie. Each is within a sphere whose radius is about 0.4 of its atom's shortest bond, so a change in that bond at the face changes the value by that alone.", "The cut breaks 16.0 Ba–O (2.72 to 2.98 Å) bonds per nm², for the two new faces together.", "The slab's two sides differ, so its energy and stress are their means, and any pair of numbers is in the order of the terminations.", "The slab is bare and stoichiometric. A learned potential (PET-OMat) chose its cut and starting positions, from which r²SCAN relaxed it, with its middle held. A reconstruction may have been missed, and no other thickness was tried.", "The remaining notes are on the crystal's structure and ground state.", "Without a U, r²SCAN can turn an insulating oxide or halide with moments into a metal.", "r²SCAN can give a metal moments that are too large, or that the real one lacks, and can choose the wrong order."], "caution": "The crystal's structure or ground state is in some doubt; see the notes after the results.", "structure": {"cell": {"a": 9.549, "c": 5.228}, "sites": [["Ba", "3d", 0.0096, 0.4399, 0], ["Ba", "3d", 0.3122, 0.2261, 0.465], ["Ru", "1a", 0, 0, 0.0238], ["Ru", "1b", "1/3", "2/3", 0.5598], ["Ru", "1c", "2/3", "1/3", 0.7047], ["O", "1a", 0, 0, 0.6836], ["O", "1b", "1/3", "2/3", 0.2195], ["O", "3d", 0.0549, 0.1949, 0.1644], ["O", "3d", 0.1997, 0.7297, 0.6879], ["O", "3d", 0.4681, 0.2713, 0.9133], ["O", "3d", 0.5276, 0.1348, 0.5017]], "relaxed_in": "r²SCAN", "starting_structure": "a calculated one from the Alexandria database", "slab": {"atoms": 92, "thickness_A": 16.5, "surface_cell": {"a": 10.91, "b": 10.88, "gamma": 122.6}}}, "values": {"mean_surface_energy_J_per_m2": 0.42, "work_function_eV": [3.12, 3.01], "mean_tensile_surface_stress_averaged_over_directions_N_per_m": 0.0, "outer_atoms_move_out_from_slab_middle_A": [{"O": -0.1}, {"O": -0.11}], "moment_within_spheres_of_topmost_atoms_μB": [{"Ru": 0.63}, {"Ru": 0.67}], "their_moment_within_spheres_in_the_crystal_μB": [{"Ru": 0.53}, {"Ru": 0.68}]}, "ground_state": {"method": "r²SCAN", "program": "dft", "energy_above_hull_meV_per_atom": 99, "magnetic_order": "ferrimagnetic", "kind_of_order_is_decided_in_this_method": false}, "notes_on_the_results": {"notes": ["The remaining notes are on the crystal's structure and ground state.", "A distortion to a lower symmetry strains the crystal by up to 0.6% and shifts atoms by up to 0.08 Å, which is averaged out in the structure that is given.", "The ground state's Fermi level lies about 0.1 eV above a gap of about 0.5 eV, with 1 electron between them for every 23 atoms, and about 0.5 eV below a gap of about 0.3 eV, with 3 holes between them for every 23 atoms.", "The ground state leaves out spin–orbit coupling, which is strong on Ru, and can change or remove the moments, and with them the order and any gap."]}, "run_times": {"this_property": ["The learned potential PET-OMat, first guess at the structure, which DFT may not use (46 atoms): 19 s on 4 vCPUs (AMD EPYC).", "The learned potential PET-OMat, screening and relaxations of candidate slabs, 4 runs: from 2.5 min (at most 96 atoms, 1 face) to 5.4 min (at most 167 atoms, 3 faces) on 16 vCPUs, summing to 15 min.", "r²SCAN relaxation in a fixed cell, 4 runs (92 atoms, spin-polarised, cell with vacuum): from 10 min (16 k-points, 6 steps) to 16 min (12 k-points, 9 steps) on 16 vCPUs (AMD EPYC), summing to 53 min.", "r²SCAN single point, 7 runs (spin-polarised): from 6.8 min (46 atoms, 240 k-points) to 15 min (92 atoms, 30 k-points, cell with vacuum) on 16 vCPUs, summing to 78 min.", "Together these used 39 vCPU-hours.", "These runs were for 4 cuts of its faces together."]}}